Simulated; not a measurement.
{"formula": "MgB2", "space_group": "P6/mmm", "property": "sound speeds, the Debye temperature, and rough estimates of the thermal conductivity", "method": {"name": "Christoffel's equation for sound, starting from the crystal as relaxed in r²SCAN", "program": "VASP 6.6.1", "run_in": "r²SCAN", "by_quantity": ["Debye temperature, longitudinal speed of sound, transverse speed of sound: r²SCAN, from the elastic constants"], "in_general": "The elastic constants, from strained cells in the ground state's own method, give the speeds and the Debye temperature. Cahill's model gives the conductivity of a glass, and Slack's formula a rough one for the crystal, with no scattering calculated and the anharmonicity guessed from Poisson's ratio. In our test on 51 measured crystals, with r²SCAN's elastic constants, Slack's was typically off by a factor of 2.6, either way. The ground state's own program gives the stresses. Our own scripts fit the elastic constants to them, and apply the published formulas."}, "structure": {"cell": {"a": 3.067, "c": 3.502}, "sites": [["Mg", "1a", 0, 0, 0], ["B", "2d", "1/3", "2/3", 0.5]], "relaxed_in": "r²SCAN", "starting_structure": "a measured one from the Crystallography Open Database"}, "values": {"longitudinal_sound_speed_of_a_polycrystal_in_km/s": 11.05, "shear_sound_speed_of_a_polycrystal_in_km/s": 6.94, "Debye_mean_of_the_sound_speeds_in_km/s": 7.45, "highest_sound_speed_in_any_direction_in_km/s": 12.98, "lowest_sound_speed_in_any_direction_in_km/s": 5.35, "acoustic_impedance_of_a_polycrystal_in_MRayl": 29.5, "Debye_temperature_from_the_elastic_constants_in_K": 1046, "least_lattice_thermal_conductivity_at_300_K_by_Cahill's_model_in_W/(m_K)": 1.75, "lattice_thermal_conductivity_at_300_K_by_Slack's_formula_in_W/(m_K)": null}, "notes_on_the_results": {"notes": ["Sound, from the elastic constants by VASP's r²SCAN: in a polycrystal 11.05 km/s lengthwise and 6.94 in shear, from a bulk modulus of 154 GPa, a shear modulus of 129 GPa and a density of 2.67 g/cm³. Its acoustic impedance is 29.5 MRayl.", "The three waves' speeds in km/s are 12.98, 8.63 and 5.35 along a; 10.30, 5.35 and 5.35 along c. Over all directions they range from 5.35 to 12.98.", "Debye temperature: 1046 K, from a mean speed of 7.45 km/s, which is over the single crystal's directions and weights the slowest waves most.", "Cahill's model gives 1.75 W/(m K) at 300 K for the conductivity that its lattice would have as a glass, which is roughly the least that it could have.", "In r²SCAN it is a metal, whose electrons carry and scatter heat, so Slack's estimate is left out."]}, "run_times": {"this_calculation": ["The learned potential PET-OMat, finite-difference Hessian to precondition DFT's relaxation, 4 runs (3 atoms): 1 to 12 s each on 4 vCPUs (AMD EPYC), summing to 23 s.", "VASP, r²SCAN relaxation in a fixed cell for the elastic constants, 4 runs (3 atoms, 12,096 k-points): from 35 s (1 step) to 7.8 min (4 steps) on 16 vCPUs, summing to 15 min.", "Together these used 4.1 vCPU-hours."]}}